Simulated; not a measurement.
{"formula": "CuMnO3F", "space_group": "Imma", "property": "band gap", "method": {"name": "HSE06, without phonons or spin–orbit coupling", "program": "dft", "known_error": "In our tests on 44 magnetic insulators of 3d metals, HSE06 missed the measured gap, mostly an edge of absorption, by 0.7 eV on average, and was usually too wide."}, "notes": ["Whether the gap is direct is judged in the zone of the magnetic cell, which is twice as large as the crystal's primitive cell and folds its bands.", "HSE06 can hold up moments and open a false gap in a compound that is really a metal, as many with one d electron or a mixed valence are.", "The remaining notes are on the crystal's structure and ground state.", "r²SCAN binds monovalent Cu in oxides too weakly against divalent Cu and the metal, by about 0.1 eV for each Cu atom in our test against measurement. So it makes Cu₂O unstable against CuO and Cu, though the real one is stable.", "r²SCAN+U can choose the wrong magnetic order, or give one to a crystal that really has none."], "caution": "The crystal's structure or ground state is in some doubt; see the notes after the results.", "values": {"band_gap_eV": 1.19, "gap_type": "direct", "least_direct_gap_eV": 1.19, "sizes_of_the_largest_moments_within_atomic_spheres_μB": {"Mn": 2.56}}, "structure": {"cell": {"a": 5.889, "b": 6.035, "c": 6.447}, "sites": [["Cu", "4c", 0.25, 0.25, 0.25], ["Mn", "4e", 0, 0.25, 0.7242], ["O", "4e", 0, 0.25, 0.4268], ["O", "8g", 0.25, 0.5549, 0.25], ["F", "4e", 0, 0.25, 0.01]], "relaxed_in": "r²SCAN+U (U = 1.7 eV on Mn)", "starting_structure": "a calculated one, made by putting other elements into a structure from the Materials Project or the Crystallography Open Database and relaxing it with the learned potential PET-OMat"}, "ground_state": {"method": "r²SCAN+U", "program": "dft", "energy_above_hull_meV_per_atom": 93, "band_gap_eV": 0.0, "magnetic_order": "antiferromagnetic", "kind_of_order_is_decided_in_this_method": false}, "notes_on_the_results": {"notes": ["The structure was relaxed as a metal's, since r²SCAN+U leaves it no gap.", "The remaining notes are on the crystal's structure and ground state.", "The magnetic order is undecided, since the lowest states are too close to rank with confidence.", "The crystal comes out as a metal with its U, which suits insulators: a U favours moments, and an order of charges or orbitals that would open a gap can be missed."]}, "run_times": {"this_property": ["HSE06 single point with band energies, 2 runs (24 atoms, 75 k-points, spin-polarised): 2.0 min (bands at 9 k-points) and 2.3 min (bands at 5 k-points) on 16 vCPUs (AMD EPYC)."]}}